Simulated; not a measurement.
{"formula": "GaSbO4", "space_group": "Cmmm", "property": "infrared spectrum", "method": {"name": "r²SCAN, from the harmonic vibrations at Γ and the Born charges", "program": "dft", "known_error": "In our tests of r²SCAN on 200 measured infrared and Raman lines of 41 crystals, half of the frequencies were within 1.6% and nine in ten within 7%, soft ones worst, but no intensity was compared with a measurement."}, "notes": ["By symmetry, the optical modes are 2Ag + 2B1g + B2g + B3g, seen in Raman spectra alone; and 3B1u + 3B2u + 3B3u, seen in infrared spectra alone.", "Only a few kinds of bond are examined in naming a mode's motion, so it may also stretch others.", "The lines are at their harmonic, transverse frequencies. Stability away from Γ wasn't calculated. Intensities are areas, averaged over directions and for a mole of the formula as it's written. A relative one has the largest as 100, and is null where symmetry forbids the line. Brackets give the direction of the field that is absorbed. Only the main shares of the kinetic energy are given.", "The values leave out spin–orbit coupling.", "The remaining notes are on the crystal's structure and ground state.", "The gap in r²SCAN is typically 20 to 30% too narrow, by our tests."], "values": {"infrared_active_lines": 9, "strongest_line_cm-1": 445, "its_intensity_km_per_mol": 1509, "total_intensity_km_per_mol": 4477, "highest_polar_longitudinal_frequency_cm-1": 796, "lines": [{"frequency_cm-1": 140, "symmetry": "B1g", "relative_intensity": null, "raman_active": true, "kinetic_energy": "O 100%"}, {"frequency_cm-1": 173, "symmetry": "B1u (∥ c)", "relative_intensity": 0, "raman_active": false, "kinetic_energy": "Ga 56%, Sb 37%"}, {"frequency_cm-1": 239, "symmetry": "B2u (∥ b)", "relative_intensity": 32, "raman_active": false, "kinetic_energy": "Ga 67%, O 27%", "motion": "stretches Ga–O"}, {"frequency_cm-1": 256, "symmetry": "B3u (∥ a)", "relative_intensity": 31, "raman_active": false, "kinetic_energy": "O 55%, Ga 45%"}, {"frequency_cm-1": 292, "symmetry": "B2u (∥ b)", "relative_intensity": 11, "raman_active": false, "kinetic_energy": "O 62%, Sb 32%"}, {"frequency_cm-1": 359, "symmetry": "B3u (∥ a)", "relative_intensity": 9, "raman_active": false, "kinetic_energy": "Sb 45%, O 29%, Ga 26%"}, {"frequency_cm-1": 412, "symmetry": "B1g", "relative_intensity": null, "raman_active": true, "kinetic_energy": "O 100%"}, {"frequency_cm-1": 427, "symmetry": "B2g", "relative_intensity": null, "raman_active": true, "kinetic_energy": "O 100%", "motion": "stretches Ga–O"}, {"frequency_cm-1": 445, "symmetry": "B1u (∥ c)", "relative_intensity": 100, "raman_active": false, "kinetic_energy": "O 75%, Ga 16%", "motion": "stretches Ga–O"}, {"frequency_cm-1": 527, "symmetry": "B3g", "relative_intensity": null, "raman_active": true, "kinetic_energy": "O 100%", "motion": "stretches Sb–O"}, {"frequency_cm-1": 591, "symmetry": "B1u (∥ c)", "relative_intensity": 10, "raman_active": false, "kinetic_energy": "O 92%", "motion": "stretches Sb–O"}, {"frequency_cm-1": 607, "symmetry": "B2u (∥ b)", "relative_intensity": 41, "raman_active": false, "kinetic_energy": "O 87%", "motion": "stretches Sb–O and Ga–O"}, {"frequency_cm-1": 642, "symmetry": "B3u (∥ a)", "relative_intensity": 63, "raman_active": false, "kinetic_energy": "O 92%", "motion": "stretches Sb–O and Ga–O"}, {"frequency_cm-1": 647, "symmetry": "Ag", "relative_intensity": null, "raman_active": true, "kinetic_energy": "O 100%", "motion": "stretches Sb–O and Ga–O"}, {"frequency_cm-1": 795, "symmetry": "Ag", "relative_intensity": null, "raman_active": true, "kinetic_energy": "O 100%", "motion": "stretches Sb–O and Ga–O"}]}, "structure": {"cell": {"a": 6.38, "b": 6.614, "c": 3.063}, "sites": [["Ga", "2a", 0, 0, 0], ["Sb", "2c", 0.5, 0, 0.5], ["O", "4h", 0.1935, 0, 0.5], ["O", "4i", 0, 0.3052, 0]], "relaxed_in": "r²SCAN", "starting_structure": "a calculated one from the Materials Project"}, "ground_state": {"method": "r²SCAN", "program": "dft", "energy_above_hull_meV_per_atom": 0, "magnetic_order": "none"}, "notes_on_the_results": {"notes": ["The Born charges, as means over directions and each element's atoms, are 3.58 for Ga, 4.73 for Sb and −2.08 for O. A line's dipole needn't follow from the mean Born charges, since their principal values run from 3.75 to 5.49 for Sb and from −2.83 to −1.33 for O."]}, "run_times": {"this_property": ["r²SCAN DFPT Γ-point phonons, permittivity and Born charges with their ground state (6 atoms, 216 k-points, further k-points of its own for the field's response): 58 s on 4 vCPUs (Intel Xeon 6975P-C)."]}}